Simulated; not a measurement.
{"formula": "Au5Ge", "space_group": "C2", "property": "Mössbauer parameters", "of": {"nucleus": "197Au"}, "method": {"name": "r²SCAN", "program": "dft", "known_error": "Those of linear gold(I) were 11 to 38% too small, and those of square-planar gold(III) up to 1.9 mm/s off, most of all where the measured one is near zero."}, "notes": ["Spin–orbit coupling is left out, which can move the gradients at and beside Au. In our tests it moved some heavy elements' by next to nothing, and Bi's in Bi₂Se₃ by over half."], "caution": "Some of these results are doubtful; see the notes after them.", "values": {"sites": {"Au1": {"isomer_shift_mm_per_s": null, "quadrupole_splitting_mm_per_s": 1.12, "Vzz_1e21_V_per_m2": 10.5, "asymmetry": 0.24, "Vzz_axis": "at 68° to its shortest bond (to Au)"}, "Au2": {"isomer_shift_mm_per_s": null, "quadrupole_splitting_mm_per_s": 1.03, "Vzz_1e21_V_per_m2": 9.72, "asymmetry": 0.07, "Vzz_axis": "at 77° to its shortest bond (to Au)"}, "Au3": {"isomer_shift_mm_per_s": null, "quadrupole_splitting_mm_per_s": -0.84, "Vzz_1e21_V_per_m2": -7.83, "asymmetry": 0.2, "Vzz_axis": "at 90° to its shortest bond (to Ge)"}}}, "structure": {"cell": {"a": 8.644, "b": 5.071, "c": 5.615, "beta": 120.73}, "sites": [["Au", "2a", 0, 0, 0], ["Au", "4c", 0.167, 0.5028, 1.0016], ["Au", "4c", 0.1705, 0.6667, 0.5065], ["Ge", "2b", 0, 0.1918, 0.5]], "relaxed_in": "r²SCAN", "starting_structure": "a calculated one from the Alexandria database"}, "ground_state": {"method": "r²SCAN", "program": "dft", "energy_above_hull_meV_per_atom": 86, "magnetic_order": "none"}, "notes_on_the_results": {"notes": ["The parameters are for atoms at rest. Velocities are for the γ ray of 77.3 keV. The splitting has the sign of eQVzz, for the ground level's tabulated quadrupole moment Q of +547 mb (Stone, IAEA, INDC(NDS)-0833, 2021). A site's number counts its element's sites in the structure's order.", "At Au1 the isomer shift comes out as −0.62 mm/s.", "At Au2 the isomer shift comes out as −0.55 mm/s.", "At Au3 the isomer shift comes out as +0.01 mm/s.", "At Au3, a coarser mesh of k-points changes the quadrupole splitting by 0.05 mm/s.", "By Löwdin's projections in the DFT code, Au1's d orbitals hold 9.75 electrons, and dxy + dx²−y² − (dxz + dyz)/2 − dz² is +0.02, with z along the axis of Vzz; Au2's d orbitals hold 9.74 electrons, and dxy + dx²−y² − (dxz + dyz)/2 − dz² is +0.03, with z along the axis of Vzz; Au3's d orbitals hold 9.72 electrons, and dxy + dx²−y² − (dxz + dyz)/2 − dz² is −0.04, with z along the axis of Vzz. These counts move charge from anions to cations, so they compare only between sites with like neighbours, and to about 0.03 electron. A positive imbalance makes Vzz more positive, but uneven p orbitals, which aren't counted, often outweigh it.", "The isomer shift is against a source in Pt, from the density at the nucleus by a straight line that is fitted to the measured shifts of 12 sites. It misses those by nearly a fifth of their range, so the shift isn't given as a value."]}, "run_times": {"this_property": ["r²SCAN single point with electric field gradients (6 atoms, 3,840 k-points): 1.9 min on 16 vCPUs (Intel Xeon).", "r²SCAN single point with electric field gradients on a coarser k-mesh as a check (6 atoms, 1,859 k-points): 61 s on 4 vCPUs (Intel Xeon).", "r²SCAN single point (6 atoms, 900 k-points): 64 s on 4 vCPUs (AMD EPYC).", "Together these used 38 vCPU-minutes."]}}